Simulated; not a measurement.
{"formula": "Ba2P7Br", "space_group": "P2_1/m", "property": "infrared spectrum", "method": {"name": "r²SCAN+rVV10, from the harmonic vibrations at Γ and the Born charges, with the response to a field in r²SCAN", "program": "dft", "known_error": "In our tests of r²SCAN on 200 measured infrared and Raman lines of 41 crystals, half of the frequencies were within 1.6% and nine in ten within 7%, soft ones worst, but no intensity was compared with a measurement."}, "notes": ["By symmetry, the optical modes are 18Ag + 12Bg, seen in Raman spectra alone; and 11Au + 16Bu, seen in infrared spectra alone.", "Only a few kinds of bond are examined in naming a mode's motion, so it may also stretch others.", "The lines are at their harmonic, transverse frequencies. Stability away from Γ wasn't calculated. Intensities are areas, averaged over directions and for a mole of the formula as it's written. A relative one has the largest as 100, and is null where symmetry forbids the line. Brackets give the direction of the field that is absorbed. Only the main shares of the kinetic energy are given.", "The remaining notes are on the crystal's structure and ground state.", "The gap in r²SCAN+rVV10 is typically 20 to 30% too narrow, by our tests."], "values": {"infrared_active_lines": 27, "strongest_line_cm-1": 116, "its_intensity_km_per_mol": 164, "total_intensity_km_per_mol": 984, "highest_polar_longitudinal_frequency_cm-1": 481, "lines": [{"frequency_cm-1": 48, "symmetry": "Bg", "relative_intensity": null, "raman_active": true, "kinetic_energy": "Ba 58%, P 34%"}, {"frequency_cm-1": 57, "symmetry": "Ag", "relative_intensity": null, "raman_active": true, "kinetic_energy": "Ba 67%, P 24%"}, {"frequency_cm-1": 59, "symmetry": "Au (∥ b)", "relative_intensity": 0, "raman_active": false, "kinetic_energy": "Ba 73%, Br 16%"}, {"frequency_cm-1": 64, "symmetry": "Au (∥ b)", "relative_intensity": 13, "raman_active": false, "kinetic_energy": "Br 47%, P 40%"}, {"frequency_cm-1": 64, "symmetry": "Bg", "relative_intensity": null, "raman_active": true, "kinetic_energy": "Br 46%, Ba 30%, P 24%"}, {"frequency_cm-1": 67, "symmetry": "Bu (⊥ b)", "relative_intensity": 0, "raman_active": false, "kinetic_energy": "Ba 82%"}, {"frequency_cm-1": 70, "symmetry": "Ag", "relative_intensity": null, "raman_active": true, "kinetic_energy": "Ba 63%, P 20%, Br 17%"}, {"frequency_cm-1": 71, "symmetry": "Au (∥ b)", "relative_intensity": 36, "raman_active": false, "kinetic_energy": "P 58%, Ba 22%, Br 21%"}, {"frequency_cm-1": 72, "symmetry": "Bg", "relative_intensity": null, "raman_active": true, "kinetic_energy": "Ba 58%, Br 29%"}, {"frequency_cm-1": 74, "symmetry": "Ag", "relative_intensity": null, "raman_active": true, "kinetic_energy": "Ba 82%"}, {"frequency_cm-1": 77, "symmetry": "Ag", "relative_intensity": null, "raman_active": true, "kinetic_energy": "Ba 52%, Br 45%"}, {"frequency_cm-1": 78, "symmetry": "Bg", "relative_intensity": null, "raman_active": true, "kinetic_energy": "P 78%, Br 15%", "motion": "turns P₇ groups"}, {"frequency_cm-1": 85, "symmetry": "Ag", "relative_intensity": null, "raman_active": true, "kinetic_energy": "Ba 53%, P 30%, Br 18%"}, {"frequency_cm-1": 87, "symmetry": "Bu (⊥ b)", "relative_intensity": 32, "raman_active": false, "kinetic_energy": "Br 51%, Ba 46%"}, {"frequency_cm-1": 90, "symmetry": "Bu (⊥ b)", "relative_intensity": 25, "raman_active": false, "kinetic_energy": "Ba 42%, P 41%, Br 18%"}, {"frequency_cm-1": 91, "symmetry": "Au (∥ b)", "relative_intensity": 60, "raman_active": false, "kinetic_energy": "P 63%, Ba 35%"}, {"frequency_cm-1": 98, "symmetry": "Bg", "relative_intensity": null, "raman_active": true, "kinetic_energy": "P 63%, Ba 35%", "motion": "shifts P₇ groups"}, {"frequency_cm-1": 98, "symmetry": "Ag", "relative_intensity": null, "raman_active": true, "kinetic_energy": "Br 34%, Ba 33%, P 33%"}, {"frequency_cm-1": 104, "symmetry": "Bu (⊥ b)", "relative_intensity": 66, "raman_active": false, "kinetic_energy": "P 45%, Ba 41%"}, {"frequency_cm-1": 105, "symmetry": "Ag", "relative_intensity": null, "raman_active": true, "kinetic_energy": "P 86%"}, {"frequency_cm-1": 109, "symmetry": "Ag", "relative_intensity": null, "raman_active": true, "kinetic_energy": "Br 54%, Ba 27%, P 19%"}, {"frequency_cm-1": 110, "symmetry": "Bu (⊥ b)", "relative_intensity": 18, "raman_active": false, "kinetic_energy": "Br 62%, P 29%"}, {"frequency_cm-1": 116, "symmetry": "Bu (⊥ b)", "relative_intensity": 100, "raman_active": false, "kinetic_energy": "Ba 61%, P 26%"}, {"frequency_cm-1": 123, "symmetry": "Bg", "relative_intensity": null, "raman_active": true, "kinetic_energy": "P 91%", "motion": "turns P₇ groups"}, {"frequency_cm-1": 124, "symmetry": "Au (∥ b)", "relative_intensity": 11, "raman_active": false, "kinetic_energy": "P 91%", "motion": "turns P₇ groups"}, {"frequency_cm-1": 125, "symmetry": "Ag", "relative_intensity": null, "raman_active": true, "kinetic_energy": "P 86%"}, {"frequency_cm-1": 129, "symmetry": "Bu (⊥ b)", "relative_intensity": 45, "raman_active": false, "kinetic_energy": "P 75%, Ba 20%"}, {"frequency_cm-1": 211, "symmetry": "Au (∥ b)", "relative_intensity": 7, "raman_active": false, "kinetic_energy": "P 100%", "motion": "bends P₇ groups"}, {"frequency_cm-1": 211, "symmetry": "Bg", "relative_intensity": null, "raman_active": true, "kinetic_energy": "P 99%", "motion": "bends P₇ groups"}, {"frequency_cm-1": 226, "symmetry": "Au (∥ b)", "relative_intensity": 15, "raman_active": false, "kinetic_energy": "P 99%", "motion": "bends P₇ groups"}, {"frequency_cm-1": 228, "symmetry": "Bg", "relative_intensity": null, "raman_active": true, "kinetic_energy": "P 98%", "motion": "bends P₇ groups"}, {"frequency_cm-1": 237, "symmetry": "Bu (⊥ b)", "relative_intensity": 45, "raman_active": false, "kinetic_energy": "P 98%", "motion": "bends P₇ groups"}, {"frequency_cm-1": 239, "symmetry": "Ag", "relative_intensity": null, "raman_active": true, "kinetic_energy": "P 97%", "motion": "bends P₇ groups"}, {"frequency_cm-1": 275, "symmetry": "Bu (⊥ b)", "relative_intensity": 3, "raman_active": false, "kinetic_energy": "P 100%", "motion": "stretches P–P"}, {"frequency_cm-1": 278, "symmetry": "Ag", "relative_intensity": null, "raman_active": true, "kinetic_energy": "P 99%", "motion": "stretches P–P"}, {"frequency_cm-1": 290, "symmetry": "Au (∥ b)", "relative_intensity": 0, "raman_active": false, "kinetic_energy": "P 100%", "motion": "bends P₇ groups"}, {"frequency_cm-1": 294, "symmetry": "Bg", "relative_intensity": null, "raman_active": true, "kinetic_energy": "P 100%", "motion": "bends P₇ groups"}, {"frequency_cm-1": 301, "symmetry": "Bu (⊥ b)", "relative_intensity": 0, "raman_active": false, "kinetic_energy": "P 100%", "motion": "bends P₇ groups"}, {"frequency_cm-1": 302, "symmetry": "Ag", "relative_intensity": null, "raman_active": true, "kinetic_energy": "P 99%", "motion": "bends P₇ groups"}, {"frequency_cm-1": 329, "symmetry": "Bu (⊥ b)", "relative_intensity": 0, "raman_active": false, "kinetic_energy": "P 100%", "motion": "bends P₇ groups"}, {"frequency_cm-1": 330, "symmetry": "Ag", "relative_intensity": null, "raman_active": true, "kinetic_energy": "P 99%", "motion": "bends P₇ groups"}, {"frequency_cm-1": 351, "symmetry": "Bg", "relative_intensity": null, "raman_active": true, "kinetic_energy": "P 100%", "motion": "stretches P–P"}, {"frequency_cm-1": 354, "symmetry": "Au (∥ b)", "relative_intensity": 19, "raman_active": false, "kinetic_energy": "P 100%", "motion": "stretches P–P"}, {"frequency_cm-1": 414, "symmetry": "Ag", "relative_intensity": null, "raman_active": true, "kinetic_energy": "P 100%", "motion": "stretches P–P"}, {"frequency_cm-1": 415, "symmetry": "Bu (⊥ b)", "relative_intensity": 2, "raman_active": false, "kinetic_energy": "P 100%", "motion": "stretches P–P"}, {"frequency_cm-1": 441, "symmetry": "Ag", "relative_intensity": null, "raman_active": true, "kinetic_energy": "P 100%", "motion": "stretches P–P"}, {"frequency_cm-1": 441, "symmetry": "Au (∥ b)", "relative_intensity": 7, "raman_active": false, "kinetic_energy": "P 100%", "motion": "stretches P–P antisymmetrically"}, {"frequency_cm-1": 441, "symmetry": "Bu (⊥ b)", "relative_intensity": 4, "raman_active": false, "kinetic_energy": "P 100%", "motion": "stretches P–P"}, {"frequency_cm-1": 441, "symmetry": "Bg", "relative_intensity": null, "raman_active": true, "kinetic_energy": "P 100%", "motion": "stretches P–P antisymmetrically"}, {"frequency_cm-1": 445, "symmetry": "Bu (⊥ b)", "relative_intensity": 22, "raman_active": false, "kinetic_energy": "P 100%", "motion": "stretches P–P"}, {"frequency_cm-1": 446, "symmetry": "Ag", "relative_intensity": null, "raman_active": true, "kinetic_energy": "P 100%", "motion": "stretches P–P"}, {"frequency_cm-1": 463, "symmetry": "Bu (⊥ b)", "relative_intensity": 32, "raman_active": false, "kinetic_energy": "P 100%", "motion": "stretches P–P"}, {"frequency_cm-1": 466, "symmetry": "Ag", "relative_intensity": null, "raman_active": true, "kinetic_energy": "P 100%", "motion": "stretches P–P"}, {"frequency_cm-1": 473, "symmetry": "Bu (⊥ b)", "relative_intensity": 18, "raman_active": false, "kinetic_energy": "P 100%", "motion": "stretches P–P"}, {"frequency_cm-1": 475, "symmetry": "Ag", "relative_intensity": null, "raman_active": true, "kinetic_energy": "P 100%", "motion": "stretches P–P"}, {"frequency_cm-1": 480, "symmetry": "Au (∥ b)", "relative_intensity": 17, "raman_active": false, "kinetic_energy": "P 100%", "motion": "stretches P–P"}, {"frequency_cm-1": 480, "symmetry": "Bg", "relative_intensity": null, "raman_active": true, "kinetic_energy": "P 100%", "motion": "stretches P–P"}]}, "structure": {"cell": {"a": 6.323, "b": 6.851, "c": 11.892, "beta": 95.88}, "sites": [["Ba", "2e", 0.0666, 0.25, 0.352], ["Ba", "2e", 0.2869, 0.25, 0.9543], ["P", "2e", 0.4921, 0.25, 0.551], ["P", "2e", 0.8313, 0.25, 0.5929], ["P", "2e", 0.8328, 0.25, 0.7767], ["P", "4f", 0.3588, 0.079, 0.687], ["P", "4f", 0.3735, 0.5045, 0.1961], ["Br", "2e", 0.8459, 0.25, 0.0853]], "relaxed_in": "r²SCAN+rVV10", "starting_structure": "a calculated one from the Materials Project"}, "ground_state": {"method": "r²SCAN+rVV10", "program": "dft", "energy_above_hull_meV_per_atom": 0, "magnetic_order": "none"}, "notes_on_the_results": {"notes": ["The Born charges, as means over directions and each element's atoms, are 2.94 for Ba, −0.60 for P and −1.69 for Br. A line's dipole needn't follow from the mean Born charges, since their principal values run from 2.35 to 3.94 for Ba and from −1.36 to 0.52 for P."]}, "run_times": {"this_property": ["r²SCAN+rVV10 finite-difference Γ-point phonons with their ground state (20 atoms, 36 k-points): 2.3 min on 16 vCPUs (AMD EPYC).", "r²SCAN DFPT permittivity and Born charges with their ground state (20 atoms, 36 k-points, further k-points of its own for the field's response): 53 s on 16 vCPUs (AMD EPYC).", "Together these used 51 vCPU-minutes."]}}